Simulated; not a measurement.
{"formula": "NaLa(SO4)2·H2O", "space_group": "P3_121", "property": "electric field gradients and quadrupole couplings", "method": {"name": "r²SCAN", "program": "dft", "known_error": "In our tests on 74 crystals, 83 quadrupole couplings of various elements lay typically 10% from the measured ones, and within 25% four times in five, though small ones can be far off."}, "notes": ["The gradients are for atoms at rest. Vzz is the tensor's principal value of largest size. A coupling is the size of eQVzz/h, for the isotope's tabulated quadrupole moment Q (Stone, IAEA, INDC(NDS)-0833, 2021). A site's number counts its element's sites in the structure's order.", "Our tests had no ²H. Where water or a CH₃, NH₃ or NH₄ group turns, a measured coupling is an average, and can be far smaller.", "The remaining notes are on the crystal's structure and ground state.", "The gap in r²SCAN is typically 20 to 30% too narrow, by our tests."], "caution": "Some of these results are doubtful; see the notes after them.", "values": {"sites": {"Na": {"Vzz_1e21_V_per_m2": -0.72, "asymmetry": 0.13, "Vzz_axis": "at 54° to its shortest bond (to O)", "isotope": "23Na", "quadrupole_coupling_size_MHz": 1.8, "highest_NQR_line_MHz": 0.904}, "La": {"Vzz_1e21_V_per_m2": 4.82, "asymmetry": 0.17, "isotope": "139La", "quadrupole_coupling_size_MHz": 24.0, "highest_NQR_line_MHz": 5.12}, "H": {"Vzz_1e21_V_per_m2": 4.15, "asymmetry": 0.12, "isotope": "2H", "quadrupole_coupling_size_MHz": 0.287, "highest_NQR_line_MHz": 0.224}, "S": {"Vzz_1e21_V_per_m2": 0.23, "asymmetry": 0.83, "isotope": "33S", "quadrupole_coupling_size_MHz": 0.382, "highest_NQR_line_MHz": 0.212}, "O1": {"Vzz_1e21_V_per_m2": -15.7, "asymmetry": 0.7, "isotope": "17O", "quadrupole_coupling_size_MHz": 9.7, "highest_NQR_line_MHz": 2.7}, "O2": {"Vzz_1e21_V_per_m2": 13.4, "asymmetry": 0.05, "isotope": "17O", "quadrupole_coupling_size_MHz": 8.31, "highest_NQR_line_MHz": 2.49}, "O3": {"Vzz_1e21_V_per_m2": 12.9, "asymmetry": 0.14, "isotope": "17O", "quadrupole_coupling_size_MHz": 7.97, "highest_NQR_line_MHz": 2.38}, "O4": {"Vzz_1e21_V_per_m2": 12.9, "asymmetry": 0.13, "isotope": "17O", "quadrupole_coupling_size_MHz": 8.0, "highest_NQR_line_MHz": 2.39}, "O5": {"Vzz_1e21_V_per_m2": 13.3, "asymmetry": 0.14, "isotope": "17O", "quadrupole_coupling_size_MHz": 8.23, "highest_NQR_line_MHz": 2.46}}}, "structure": {"cell": {"a": 7.075, "c": 12.956}, "sites": [["Na", "3a", 0.4759, 0, "1/3"], ["La", "3b", 0.435, 0, "5/6"], ["H", "6c", 0.06, 0.9534, 0.5311], ["S", "6c", 0.0119, 0.4551, 0.413], ["O", "3b", 0.0762, 0, "5/6"], ["O", "6c", 0.1171, 0.6191, 0.8459], ["O", "6c", 0.1322, 0.3953, 0.9854], ["O", "6c", 0.1345, 0.64, 0.3412], ["O", "6c", 0.1607, 0.4068, 0.473]], "relaxed_in": "r²SCAN", "starting_structure": "a measured one from the Crystallography Open Database"}, "ground_state": {"method": "r²SCAN", "program": "dft", "energy_above_hull_meV_per_atom": 0, "magnetic_order": "none"}, "notes_on_the_results": {"notes": ["Among the atoms of Na, Vzz lies along 3 different directions.", "Where the asymmetry is near 1, Vzz's sign and axis say little.", "The remaining notes are on the crystal's structure and ground state.", "Learned potentials relaxed some other structures of this formula and put them higher, and DFT didn't calculate them, so one may still be lower."]}, "run_times": {"this_property": ["r²SCAN single point with electric field gradients (45 atoms, 81 k-points): 14 s on 16 vCPUs (AMD EPYC)."]}}